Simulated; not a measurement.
{"formula": "Mg2Hf4Zr", "space_group": "Cmmm", "property": "electric field gradients and quadrupole couplings", "method": {"name": "r²SCAN", "program": "dft", "known_error": "In our tests on 74 crystals, 83 quadrupole couplings of various elements lay typically 10% from the measured ones, and within 25% four times in five, though small ones can be far off."}, "notes": ["The gradients are for atoms at rest. Vzz is the tensor's principal value of largest size. A coupling is the size of eQVzz/h, for the isotope's tabulated quadrupole moment Q (Stone, IAEA, INDC(NDS)-0833, 2021). A site's number counts its element's sites in the structure's order.", "Spin–orbit coupling is left out, which can move the gradients at and beside Hf. In our tests it moved some heavy elements' by next to nothing, and Bi's in Bi₂Se₃ by over half."], "caution": "Some of these results are doubtful; see the notes after them.", "structure": {"cell": {"a": 3.116, "b": 33.495, "c": 3.102}, "sites": [["Mg", "4i", 0, 0.2085, 0], ["Hf", "4i", 0, 0.071, 0], ["Hf", "4j", 0, 0.3647, 0.5], ["Zr", "2c", 0.5, 0, 0.5]], "relaxed_in": "r²SCAN", "starting_structure": "a calculated one from the Alexandria database"}, "values": {"sites": {"Mg": {"Vzz_1e21_V_per_m2": -0.81, "asymmetry": 0.98, "isotope": "25Mg", "quadrupole_coupling_size_MHz": 3.9, "highest_NQR_line_MHz": 1.04}, "Hf1": {"Vzz_1e21_V_per_m2": -4.85, "asymmetry": 0.9, "isotope": "177Hf", "quadrupole_coupling_size_MHz": 395, "highest_NQR_line_MHz": 77.2}, "Hf2": {"Vzz_1e21_V_per_m2": -2.29, "asymmetry": 0.63, "isotope": "177Hf", "quadrupole_coupling_size_MHz": 187, "highest_NQR_line_MHz": 38.3}, "Zr": {"Vzz_1e21_V_per_m2": -3.44, "asymmetry": 0.15, "isotope": "91Zr", "quadrupole_coupling_size_MHz": 14.7, "highest_NQR_line_MHz": 4.38}}}, "ground_state": {"method": "r²SCAN", "program": "dft", "energy_above_hull_meV_per_atom": 89, "magnetic_order": "none"}, "notes_on_the_results": {"notes": ["At Hf1, Hf2 and Zr, a coarser mesh of k-points may change the gradient by up to a quarter, or by 0.04 × 10²¹ V/m² where it is small.", "Where the asymmetry is near 1, Vzz's sign and axis say little."]}, "run_times": {"this_property": ["r²SCAN single point with electric field gradients, 2 runs (7 atoms): 27 s (1,120 k-points) and 32 s (2,430 k-points) on 16 vCPUs."]}}